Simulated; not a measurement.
{"formula": "Y2NiRh2Si3", "space_group": "Amm2", "property": "relaxed structure and formation energy", "method": {"name": "r²SCAN", "program": "dft", "known_error": "On alloys and other crystals with few anions or none in our tests, it missed measured formation enthalpies by 0.05 eV per atom and volumes by 1.5% on average. Its competing phases and elements may have used one too. Put on one zero, their energies agreed within 0.13 meV per atom in nine of ten, but about one magnetic run in fifty ended in another state."}, "notes": ["A learned potential took the relaxation's first steps, and DFT finished it. No distortion of lower symmetry was looked for, except any that an order of spins or orbitals brings, so the crystal may be unstable against one.", "The hull is built from a list of measured and predicted phases of these elements, in the same method. Most of those were relaxed by a learned potential and then loosely by DFT, which in a few left the potential's cell as it was.", "In our tests the cohesive energies of 22 transition metals missed by 0.4 eV per atom on average, and a compound carries its elements' errors in proportion.", "The states at the Fermi level are averaged over about 0.1 eV.", "A label such as Y1 counts that element's sites, in the structure's order.", "Our list of phases has no other structure of this formula, so none was compared."], "values": {"formation_energy_eV_per_atom": -1.076, "energy_above_hull_meV_per_atom": 0, "cohesive_energy_eV_per_atom": 5.8, "band_gap_eV": 0.0, "states_at_fermi_level_per_eV_per_atom": 0.4, "unenhanced_sommerfeld_coefficient_mJ_per_K2_per_mol_of_atoms": 0.95, "density_g_per_cm3": 6.47, "volume_Å3_per_atom": 16.89, "magnetic_order": "none", "dimensions_of_bonding": 3, "is_polar": true, "nearest_neighbours_Å": {"Ni–Si": 2.26, "Rh–Si": 2.38, "Y–Si": 2.96, "Y–Ni": 3.0}, "neighbours": {"Y1": "2 Ni at 3.00 Å, 8 Si (4 at 3.08 and 4 at 3.11 Å) and 4 Rh (2 at 3.21 and 2 at 3.22 Å)", "Y2": "6 Si (2 at 2.96 and 4 at 3.08 Å), 4 Ni at 3.06 Å and 4 Rh at 3.19 Å", "Ni": "3 Si (1 at 2.26 and 2 at 2.28 Å) and 6 Y (2 at 3.00 and 4 at 3.06 Å)", "Rh1 and Rh2": "4 Si at 2.38 to 2.41 Å, 4 Rh at 2.85 Å and 4 Y at 3.19 to 3.22 Å", "Si1": "1 Ni at 2.26 Å, 4 Rh at 2.41 Å and 4 Y at 3.08 Å", "Si2": "4 Rh at 2.38 Å, 1 Si at 2.41 Å and 4 Y at 3.11 Å [1 more Y at 3.73 Å]", "Si3": "2 Ni at 2.28 Å, 1 Si at 2.41 Å and 6 Y (2 at 2.96 and 4 at 3.08 Å)"}, "shortest_distances_of_other_pairs_Å": {"Y–Y": 3.89}, "lowest_mixture_of_other_formulas": [{"formula": "Y3Ni2Rh2Si4", "space_group": "Immm", "share_of_atoms": 0.688, "formation_energy_eV_per_atom": -1.022, "structure_is_by_analogy": true}, {"formula": "YRh2Si2", "space_group": "I4/mmm", "share_of_atoms": 0.312, "formation_energy_eV_per_atom": -1.194, "structure_is_from": "the Materials Project"}], "energy_above_that_mixture_meV_per_atom": -1}, "structure": {"cell": {"a": 4.034, "b": 4.034, "c": 16.609}, "sites": [["Y", "2a", 0, 0, 0], ["Y", "2b", 0.5, 0, 0.2003], ["Ni", "2a", 0, 0, 0.6337], ["Rh", "2a", 0, 0, 0.3491], ["Rh", "2b", 0.5, 0, 0.8495], ["Si", "2a", 0, 0, 0.7699], ["Si", "2b", 0.5, 0, 0.4251], ["Si", "2b", 0.5, 0, 0.5701]], "relaxed_in": "r²SCAN", "before_relaxation": {"source": "a guess, made by putting other elements into another crystal's structure, and relaxing or resizing it with learned potentials", "space_group": "Amm2", "cell": {"a": 4.032, "b": 4.027, "c": 16.653}, "sites": [["Y", "2a", 0, 0, 0], ["Y", "2b", 0.5, 0, 0.1999], ["Ni", "2a", 0, 0, 0.633], ["Rh", "2a", 0, 0, 0.3487], ["Rh", "2b", 0.5, 0, 0.849], ["Si", "2a", 0, 0, 0.769], ["Si", "2b", 0.5, 0, 0.4246], ["Si", "2b", 0.5, 0, 0.5697]]}}, "notes_on_the_results": {"notes": ["The formation energy is relative to hcp Y (ferromagnetic in r²SCAN, unlike the real metal; the moments lower it by about 40 meV per atom), ferromagnetic fcc Ni, fcc Rh and diamond Si.", "The relaxed crystal is itself among the listed phases, one built by analogy with a form of Nd₂Rh₂CuSi₃.", "No lower state came from starting with parallel spins."]}, "run_times": {"relaxation_and_ground_state": ["The learned potential PET-OMat, first guess at the structure, which DFT may not use (8 atoms): 7 s on 4 vCPUs (Intel Xeon).", "r²SCAN single point, 5 runs (8 atoms): from 14 s (280 k-points, light settings) to 36 s (630 k-points) on 4 vCPUs (AMD EPYC), summing to 2.1 min.", "r²SCAN relaxation (8 atoms, 270 k-points, 5 steps): 11 s on 16 vCPUs (AMD EPYC).", "r²SCAN single point with band energies (8 atoms, 320 k-points, bands at 292 k-points): 19 s on 16 vCPUs (AMD EPYC).", "Together these used 17 vCPU-minutes."]}}